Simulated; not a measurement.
{"series": "A metal's adatom takes a ligand from the terrace and desorbs (the metal and its face: Al on Al(111); the element that it takes: H; its other ligands, which are O atoms: 0; the atoms of that element on the cell's terrace: 1)", "what_changes": "the atoms of that element that it already has", "about": "These values are gathered from the members' own records, and the series may have further members that aren't given here. A pair of members is compared in the methods that have both. The methods disagree on it if two put it in opposite orders, each by more than any stated margin, and it's otherwise too close to tell if one is within that margin. Signs are counted likewise. A percentage is null where the mean size is within the margin. Agreement between methods doesn't show that they're right.", "quantities": [{"quantity": "the barrier to the ligand's uptake, from the lowest earlier minimum, in eV", "methods_and_checks": ["Plane-wave PAW DFT on slabs in the DFT code, with no zero-point terms. A learned potential proposed the structures, r²SCAN+rVV10 converged them, and any other method is a single point on those. This sort of step hasn't been checked against measurements. In a related check of 14 measured bonds of H, O, Cl and I atoms to metals, r²SCAN+rVV10 overbound by a mean 12% (28% in the four with a halogen), where RPBE erred by 5%. RPBE has no dispersion term, so can put a state that dispersion binds, as it does a large adsorbed molecule, far too high. The methods' agreement is therefore also counted without it. Each member's path starts from just one arrangement. So a difference of several tenths of an eV, or as much as a barrier itself, may only reflect the side from which the ligand comes, or a missed path."], "members": [{"member": "0", "note": "The barrier's saddle is that of the approach across the terrace, with the new bond's atoms still 3.6 Å apart. Its path ends 0.18 eV above the lowest adsorbed product found.", "r²SCAN+rVV10": 0.13, "rev-vdW-DF2": 0.08, "RPBE": 0.07}, {"member": "1", "note": "Its own record lists a doubt. It counts from a form of the surface 0.18 eV below the prepared one. The barrier's saddle is that of the approach across the terrace, with the new bond's atoms still 4.0 Å apart.", "r²SCAN+rVV10": 0.13, "rev-vdW-DF2": 0.09, "RPBE": 0.09}, {"member": "2", "note": "Its own record lists a doubt. Its saddle is very loose, or another motion's. The barrier's saddle is that of the approach across the terrace, with the new bond's atoms still 3.5 Å apart. The new bond forms over another saddle than the barrier's, which r²SCAN+rVV10 puts at +0.02 eV from the surface before the step.", "r²SCAN+rVV10": 0.12, "rev-vdW-DF2": 0.07, "RPBE": 0.07}], "agreement": {"margin": 0.03, "all methods but RPBE": {"on_each_member's_sign": {"agree": 3, "disagree": 0}, "on_each_pair's_order": {"agree": 0, "disagree": 0, "too_close_to_tell": 3}}, "all methods": {"on_each_member's_sign": {"agree": 3, "disagree": 0}, "on_each_pair's_order": {"agree": 0, "disagree": 0, "too_close_to_tell": 3}}, "rev-vdW-DF2 against r²SCAN+rVV10": {"on_each_member's_sign": {"agree": 3, "disagree": 0}, "on_each_pair's_order": {"agree": 0, "disagree": 0, "too_close_to_tell": 3}, "mean_difference": -0.0467, "mean_absolute_difference_as_percent_of_the_mean_size": 36.8, "mean_absolute_difference_in_changes_between_members_as_percent_of_their_mean_size": null}, "RPBE against r²SCAN+rVV10": {"on_each_member's_sign": {"agree": 3, "disagree": 0}, "on_each_pair's_order": {"agree": 0, "disagree": 0, "too_close_to_tell": 3}, "mean_difference": -0.05, "mean_absolute_difference_as_percent_of_the_mean_size": 39.5, "mean_absolute_difference_in_changes_between_members_as_percent_of_their_mean_size": null}}}, {"quantity": "the reaction energy of the ligand's uptake, to the lowest adsorbed product found, in eV", "methods_and_checks": ["Plane-wave PAW DFT on slabs in the DFT code, with no zero-point terms. A learned potential proposed the structures, r²SCAN+rVV10 converged them, and any other method is a single point on those. This sort of step hasn't been checked against measurements. In a related check of 14 measured bonds of H, O, Cl and I atoms to metals, r²SCAN+rVV10 overbound by a mean 12% (28% in the four with a halogen), where RPBE erred by 5%. RPBE has no dispersion term, so can put a state that dispersion binds, as it does a large adsorbed molecule, far too high. The methods' agreement is therefore also counted without it."], "members": [{"member": "0", "r²SCAN+rVV10": -0.51, "rev-vdW-DF2": -0.44, "RPBE": -0.57}, {"member": "1", "note": "Its own record lists a doubt. It counts from a form of the surface 0.18 eV below the prepared one.", "r²SCAN+rVV10": -0.48, "rev-vdW-DF2": -0.46, "RPBE": -0.47}, {"member": "2", "note": "Its own record lists a doubt.", "r²SCAN+rVV10": -0.54, "rev-vdW-DF2": -0.52, "RPBE": -0.55}], "agreement": {"margin": 0.03, "all methods but RPBE": {"on_each_member's_sign": {"agree": 3, "disagree": 0}, "on_each_pair's_order": {"agree": 1, "disagree": 0, "too_close_to_tell": 2}}, "all methods": {"on_each_member's_sign": {"agree": 3, "disagree": 0}, "on_each_pair's_order": {"agree": 1, "disagree": 0, "too_close_to_tell": 2}}, "rev-vdW-DF2 against r²SCAN+rVV10": {"on_each_member's_sign": {"agree": 3, "disagree": 0}, "on_each_pair's_order": {"agree": 1, "disagree": 0, "too_close_to_tell": 2}, "mean_difference": 0.0367, "mean_absolute_difference_as_percent_of_the_mean_size": 7.2, "mean_absolute_difference_in_changes_between_members_as_percent_of_their_mean_size": 83.3}, "RPBE against r²SCAN+rVV10": {"on_each_member's_sign": {"agree": 3, "disagree": 0}, "on_each_pair's_order": {"agree": 1, "disagree": 0, "too_close_to_tell": 2}, "mean_difference": -0.02, "mean_absolute_difference_as_percent_of_the_mean_size": 5.2, "mean_absolute_difference_in_changes_between_members_as_percent_of_their_mean_size": 116.7}}}, {"quantity": "the desorption energy of the lowest adsorbed product found, in eV", "methods_and_checks": ["Plane-wave PAW DFT on slabs in the DFT code, with no zero-point terms. A learned potential proposed the structures, r²SCAN+rVV10 converged them, and any other method is a single point on those. This sort of step hasn't been checked against measurements. In a related check of 14 measured bonds of H, O, Cl and I atoms to metals, r²SCAN+rVV10 overbound by a mean 12% (28% in the four with a halogen), where RPBE erred by 5%. RPBE has no dispersion term, so can put a state that dispersion binds, as it does a large adsorbed molecule, far too high. The methods' agreement is therefore also counted without it."], "members": [{"member": "0", "r²SCAN+rVV10": 2.43, "rev-vdW-DF2": 2.05, "RPBE": 1.84}, {"member": "1", "note": "Its own record lists a doubt.", "r²SCAN+rVV10": 2.51, "rev-vdW-DF2": 2.36, "RPBE": 2.0}, {"member": "2", "note": "Its own record lists a doubt.", "r²SCAN+rVV10": 1.51, "rev-vdW-DF2": 1.32, "RPBE": 0.93}], "agreement": {"margin": 0.03, "all methods but RPBE": {"on_each_member's_sign": {"agree": 3, "disagree": 0}, "on_each_pair's_order": {"agree": 3, "disagree": 0}}, "all methods": {"on_each_member's_sign": {"agree": 3, "disagree": 0}, "on_each_pair's_order": {"agree": 3, "disagree": 0}}, "rev-vdW-DF2 against r²SCAN+rVV10": {"on_each_member's_sign": {"agree": 3, "disagree": 0}, "on_each_pair's_order": {"agree": 3, "disagree": 0}, "mean_difference": -0.24, "mean_absolute_difference_as_percent_of_the_mean_size": 11.2, "mean_absolute_difference_in_changes_between_members_as_percent_of_their_mean_size": 23.0}, "RPBE against r²SCAN+rVV10": {"on_each_member's_sign": {"agree": 3, "disagree": 0}, "on_each_pair's_order": {"agree": 3, "disagree": 0}, "mean_difference": -0.56, "mean_absolute_difference_as_percent_of_the_mean_size": 26.0, "mean_absolute_difference_in_changes_between_members_as_percent_of_their_mean_size": 8.0}}}, {"quantity": "the reaction energy, to the product in the gas, in eV", "methods_and_checks": ["Plane-wave PAW DFT on slabs in the DFT code, with no zero-point terms. A learned potential proposed the structures, r²SCAN+rVV10 converged them, and any other method is a single point on those. This sort of step hasn't been checked against measurements. In a related check of 14 measured bonds of H, O, Cl and I atoms to metals, r²SCAN+rVV10 overbound by a mean 12% (28% in the four with a halogen), where RPBE erred by 5%. RPBE has no dispersion term, so can put a state that dispersion binds, as it does a large adsorbed molecule, far too high. The methods' agreement is therefore also counted without it."], "members": [{"member": "0", "r²SCAN+rVV10": 1.92, "rev-vdW-DF2": 1.61, "RPBE": 1.27}, {"member": "1", "note": "Its own record lists a doubt. It counts from a form of the surface 0.18 eV below the prepared one.", "r²SCAN+rVV10": 2.03, "rev-vdW-DF2": 1.89, "RPBE": 1.53}, {"member": "2", "note": "Its own record lists a doubt.", "r²SCAN+rVV10": 0.96, "rev-vdW-DF2": 0.81, "RPBE": 0.39}], "agreement": {"margin": 0.03, "all methods but RPBE": {"on_each_member's_sign": {"agree": 3, "disagree": 0}, "on_each_pair's_order": {"agree": 3, "disagree": 0}}, "all methods": {"on_each_member's_sign": {"agree": 3, "disagree": 0}, "on_each_pair's_order": {"agree": 3, "disagree": 0}}, "rev-vdW-DF2 against r²SCAN+rVV10": {"on_each_member's_sign": {"agree": 3, "disagree": 0}, "on_each_pair's_order": {"agree": 3, "disagree": 0}, "mean_difference": -0.2, "mean_absolute_difference_as_percent_of_the_mean_size": 12.2, "mean_absolute_difference_in_changes_between_members_as_percent_of_their_mean_size": 15.9}, "RPBE against r²SCAN+rVV10": {"on_each_member's_sign": {"agree": 3, "disagree": 0}, "on_each_pair's_order": {"agree": 3, "disagree": 0}, "mean_difference": -0.573, "mean_absolute_difference_as_percent_of_the_mean_size": 35.0, "mean_absolute_difference_in_changes_between_members_as_percent_of_their_mean_size": 14.0}}}]}